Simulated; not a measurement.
{"film": "amorphous In–Ga–Zn oxide (In:Ga:Zn = 1:4:1)", "defect": "one H in an oxygen vacancy", "method": "Plane-wave PAW DFT in VASP 6.6.1, with the potentials In_d, Ga_d_GW, Zn, O and H, at 450 eV, in a periodic amorphous cell of about 72 metal atoms, made self-consistent at the one k-point (¼, ¼, ¼). Each run begins with a rough one in PBEsol, which in a charged cell gives a BRMIX warning, as it starts from neutral atoms. Every run is a single point at a structure that r²SCAN relaxed in our DFT code, in a cell that a learned potential had quenched. A defect's structure is a minimum from a search about one site. It needn't be the lowest there, nor its charge the stable one. The cell has one defect for about 100 O, and a uniform background cancels any charge. Its O are matched to the perfect film's by the least movement, which also names any vacant site, and a distance from the defect is from the nearest of that site and its H. r²SCAN and LAK are meta-GGAs, and HSE06 is a screened hybrid. A quadrupole coupling, as NMR sees it, is C_Q = eQV_zz/h, where V_zz is the largest principal value in size of the electric field gradient at the nucleus, with the atoms at rest and no spin. η is that tensor's asymmetry, from 0 to 1, and near 1 the sign of C_Q means little. Q is 2.85783 for ²H, −25.58 for ¹⁷O, 772 for ¹¹⁵In, 107 for ⁷¹Ga and 122 for ⁶⁷Zn, in mb (Pyykkö, Mol. Phys. 116, 1328, 2018), the last good to 8%. The cores are frozen, so their polarisation is left out. The atoms described are any H, any hydroxyl's O, the nearest metal to any H on metal and, where electrons are trapped, the nearby metal or pair of metals whose spheres gain most s electrons in r²SCAN. Beside an H, those must also match the metals that hold the electrons in our DFT code. If that leaves no O or no metal, the most changed one is added, which is that within 4 Å whose 1s level the defect moves most, up or down. In, Ga and Zn count as bonded to O within 2.65, 2.35 and 2.5 Å, and to H within 2.45, 2.2 and 2.25, and H to O within 1.3.", "film's_making": "The film is modelled by 8 cubic, periodic and stoichiometric cells of 174 atoms, with no surface and no hydrogen of their own. A learned potential cooled each from a melt, at 10 K/ps from 1,900 to 700 K, at no pressure. r²SCAN relaxed the cells to zero pressure, though a cube keeps a shear stress of about 1 GPa, and aged them: it put a vacancy (neutral, and +2) or a proton at each O, or a hydride beside each metal atom, relaxed, undid that and relaxed again, and kept any form that was over 0.04 eV lower with no O–O or metal–metal bond. A wider search can still find lower ones. A sputtered or ALD film isn't made so, and its structure may differ.", "known_errors": "Against PySCF's r²SCAN with all electrons in 11 small molecules, the gradients at In, Ga and Zn were on average 10 to 12% too small with the usual potentials, and 2 to 4% with semicore ones, which free the next s and p shells. With either they were about 4% too small at O, and 3% too large at H. In four cells of amorphous InGaZnO₄, semicore potentials raised In's by 10%, Ga's by 9% and Zn's by 4%. No value here is corrected for that. In five defects' cells with the usual potentials, a cutoff of 600 eV or four k-points moved an element's in r²SCAN by under 1% on average. No larger cell was tried, and no second code has repeated a film.", "lab_check": "Against seven measured couplings of Zn, Ga and O in crystalline oxides and hydroxides, r²SCAN's median miss was 20%, which misses our bar of 15%, LAK's 20% and HSE06's 18%. r²SCAN's were 20 to 26% too small at three Ga, 43% at the one Zn, and up to 17% too large at three O. With semicore potentials, which we tried afterwards, its median miss was 18%. We found none at In or H, or in a film.", "series": "Quadrupole couplings: single H atoms in oxygen vacancies in amorphous In–Ga–Zn oxide (In:Ga:Zn = 1:4:1)", "cell": {"name": "cell 3, site 129", "atoms_with_no_defect": "In12 Ga48 Zn12 O102", "side_Å": 12.95, "film's_density_g/cm³": 5.53}, "charge": "+1", "hydrogen_is": "H on metal", "metals_about_the_vacant_site_in_the_perfect_film": "InGa3", "atoms_within_4_Å_of_the_defect_or_described_below,_by_their_numbers_in_this_cell,_xyz_in_Å": "the vacant site: -0.22 0.32 -0.31; H 173: 0.00 0.00 0.00; Ga 36: 0.78 0.20 1.33; Ga 16: -1.33 -1.28 -1.13; O 116: -2.12 0.48 -1.49; O 75: 1.59 1.88 -0.93; Ga 59: -2.10 1.93 -0.39; In 2: 1.16 0.46 -2.44; O 88: -2.06 -1.44 0.57; O 117: -0.42 -0.86 -2.79; O 156: -0.02 -0.82 2.71; O 167: 2.24 -1.08 -1.36; O 172: -0.06 -2.76 -0.73; O 80: 2.62 0.40 1.26; O 155: -0.97 3.02 -1.37; O 86: -2.30 1.70 1.42; O 123: 0.69 1.71 2.42; Ga 31: 0.60 3.39 -0.45; Ga 29: -1.33 -2.00 2.20; Ga 14: -1.77 0.85 -3.32; Ga 39: 1.71 -2.85 -1.23; O 162: -0.17 1.64 -3.79; O 77: -0.23 3.81 1.14; Ga 27: -0.99 2.72 2.55; Ga 28: 3.36 1.88 -0.27; O 160: -2.66 -2.18 -2.08", "nuclei": [{"nucleus": "²H of atom 173", "is": "an H on metal", "neighbours_(and_how_many_O_each_metal_has)": "Ga at 1.55 Å (3 O), Ga at 2.16 Å (5 O); nearest O at 2.58 and 2.63 Å", "C_Q_MHz": {"r²SCAN": 0.088, "LAK": 0.091, "HSE06": 0.089}, "η": {"r²SCAN": 0.06, "LAK": 0.07, "HSE06": 0.06}}, {"nucleus": "¹⁷O of atom 116", "is": "the most changed O within 4 Å", "neighbours_(and_how_many_O_each_metal_has)": "Ga at 1.82 Å (4 O), Ga at 1.90 Å (5 O), Ga at 1.96 Å (5 O)", "from_the_defect_Å": 2.24, "in_the_perfect_film": "Ga at 1.84 Å (5 O), Ga at 1.89 Å (5 O), Ga at 2.01 Å (6 O)", "moved_from_there_Å": 0.35, "in_the_perfect_film_in_r²SCAN": {"C_Q_MHz": -3.34, "η": 0.95}, "C_Q_MHz": {"r²SCAN": 4.64, "LAK": 4.34, "HSE06": 4.82}, "η": {"r²SCAN": 0.51, "LAK": 0.55, "HSE06": 0.49}}, {"nucleus": "⁷¹Ga of atom 36", "is": "the nearest metal to an H on metal", "neighbours": "O at 1.86, 1.87 and 1.90 Å; H at 1.55 Å; nearest metal Zn at 2.96 Å", "from_the_defect_Å": 1.55, "in_the_perfect_film": "O at 1.82, 1.86, 1.88 and 1.89 Å; nearest metal Zn at 2.99 Å", "moved_from_there_Å": 0.12, "in_the_perfect_film_in_r²SCAN": {"C_Q_MHz": 21.2, "η": 0.69}, "C_Q_MHz": {"r²SCAN": 26.3, "LAK": 26.2, "HSE06": 26.9}, "η": {"r²SCAN": 0.91, "LAK": 0.91, "HSE06": 0.9}}], "other_atoms_within_4_Å": {"columns": "the atom (and its neighbours), its distance from the defect in Å, C_Q in MHz in the perfect film in r²SCAN, the same here in r²SCAN, LAK and HSE06, and η here in r²SCAN", "rows": ["Ga 16 (5 O and 1 H, was 6 O) 2.11 10.9 -14.9 -15.2 -15.4 0.54", "O 75 (InGa2) 2.47 4.96 5.57 5.28 5.76 0.39", "Ga 59 (4 O, was 5 O) 2.47 16.5 17.1 17.3 17.8 0.69", "In 2 (5 O, was 6 O) 2.54 177 215 213 227 0.45", "O 88 (Ga3) 2.58 5.15 5.34 4.99 5.51 0.12", "O 117 (In2Ga2) 2.76 -2.83 3.51 3.30 3.67 0.83", "O 156 (InGa2) 2.83 5.87 5.59 5.23 5.79 0.32", "O 167 (InGa2) 2.84 5.54 5.46 5.15 5.63 0.58", "O 172 (Ga3) 2.85 4.49 4.67 4.35 4.83 0.35", "O 80 (Ga3Zn) 2.94 3.40 3.17 3.02 3.28 0.39", "O 155 (Ga3) 2.99 4.95 5.14 4.91 5.25 0.15", "O 86 (Ga3) 3.04 6.14 6.15 5.80 6.31 0.12", "O 123 (InGa2Zn) 3.05 2.52 2.81 2.73 2.82 0.37", "Ga 31 (4 O) 3.18 16.2 15.6 15.8 16.1 0.71", "Ga 29 (4 O) 3.25 26.8 26.2 26.1 27.0 0.18", "Ga 14 (5 O) 3.43 -13.0 12.0 12.2 12.5 0.93", "Ga 39 (4 O) 3.54 13.3 13.6 13.7 13.9 0.72", "O 162 (InGa2) 3.72 -6.20 -6.00 -5.68 -6.19 0.91", "O 77 (Ga3) 3.78 4.50 4.56 4.29 4.73 0.74", "Ga 27 (5 O) 3.82 24.4 28.1 28.4 28.9 0.28", "Ga 28 (5 O) 3.86 -17.8 -17.9 -18.1 -18.8 0.47", "O 160 (InGa2) 3.92 4.28 4.08 3.79 4.23 0.75"]}, "run_times": ["r²SCAN ground state, with core levels and field gradients, in VASP, 2 runs (174 atoms): 761 to 1,027 s each on 16 vCPUs (AMD EPYC).", "LAK ground state, with core levels and field gradients, in VASP (174 atoms): 968 s on 16 vCPUs (AMD EPYC).", "HSE06 ground state, with core levels and field gradients, in VASP (174 atoms): 3,987 s on 16 vCPUs (Intel Xeon)."]}